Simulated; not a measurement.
{"formula": "Sm2Be2GeO7", "space_group": "P-42_1m", "property": "refractive index and optical absorption", "method": {"name": "r²SCAN by independent particles, moved to HSE06's gap, without excitons, local fields, phonons or spin–orbit coupling", "program": "our DFT code"}, "notes": ["The 4f electrons of Sm are held in the core, so every transition from or to them is missing, and the real crystal can absorb light below these onsets.", "The onsets share the error of HSE06's gap. In our tests on 19 crystals other than halides to which it gave over 6 eV, HSE06 missed the measured gap, mostly an edge of absorption, by 0.65 eV on average, and was usually too narrow.", "The remaining notes are on the crystal's structure and ground state.", "Sm is calculated as trivalent, with its 4f electrons held in the core, so their moment and levels are left out. Its PAW file is pslibrary's, regenerated with an added f projector that was set by agreement with VASP.", "Sm's empty 4f level may really lie below the conduction band, and narrow the gap.", "The gap in r²SCAN is usually too narrow, unless a real 4f level lies inside it."], "values": {"refractive_index_at_long_wavelengths": 1.85, "electronic_permittivity": 3.41, "refractive_index_at_589_nm": 1.87, "refractive_index_at_589_nm_by_polarisation": {"across c": 1.88, "along c": 1.85}, "birefringence_at_long_wavelengths": 0.032, "birefringence_at_589_nm": 0.034, "abbe_number": 55, "onset_of_direct_absorption_at_1_per_μm_eV": 6.36, "onset_above_band_gap_eV": 0.04, "onset_of_direct_absorption_at_10_per_μm_eV": 7.01, "direct_absorption_at_589_nm_per_μm": 0, "efficiency_of_an_ideal_solar_cell_0.5_μm_thick_by_direct_absorption_percent": 0.0}, "structure": {"cell": {"a": 7.504, "c": 4.849}, "sites": [["Sm", "4e", 0.1589, 0.6589, 0.4955], ["Be", "4e", 0.3659, 0.8659, 0.0434], ["Ge", "2a", 0, 0, 0], ["O", "2c", 0, 0.5, 0.8239], ["O", "4e", 0.358, 0.858, 0.7183], ["O", "8f", 0.0789, 0.1724, 0.7911]], "relaxed_in": "r²SCAN", "starting_structure": "a measured one from the Crystallography Open Database"}, "ground_state": {"method": "r²SCAN", "program": "our DFT code", "energy_above_hull_meV_per_atom": 0, "magnetic_order_without_4f_moments": "none"}, "notes_on_the_results": {"notes": ["Every transition is moved up by 1.05 eV, which makes the least direct gap 6.34 eV, as in HSE06. The band gap in HSE06 is 6.31 eV, and without phonons nothing is absorbed between the two.", "The transition across r²SCAN's least direct gap, at Γ, is allowed: its Kane energy 2|p|²/m is 4.51 eV, as a mean over polarisations (6.8 across c and 0.00 along c). That is summed over the 3 transitions within about 0.03 eV of the lowest.", "Some polarisation reaches 1 per μm at 6.34 eV, and at 6.59 eV all of them do, a spread of 0.24 eV. By axis, it is first reached at 6.34 eV across c and 6.59 eV along c.", "Up to 13 eV, the mean ε₂, smoothed, has peaks of 2.8 at 7.8 eV and 5.8 at 10.1 eV."], "on_the_method": {"known_error": "We have no test with 4f electrons held in the core, and in our tests on 54 other crystals with direct gaps over 1.2 eV, it missed the refractive index measured below the gap by 3% on average."}}, "run_times": {"this_property": ["Our DFT code, HSE06 single point with band energies (24 atoms, 36 k-points, bands at 5 k-points): 2.6 min on 16 vCPUs (AMD EPYC).", "Our DFT code, r²SCAN single point with independent-particle optics, 2 runs (24 atoms, 72 k-points): 36 s (1 k-point for the optics, 62 empty bands) and 5.7 min (84 empty bands) on 4 vCPUs (AMD EPYC).", "Together these used 67 vCPU-minutes."]}}